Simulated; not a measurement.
{"formula": "KAgHfCl6", "space_group": "P-31c", "property": "orbital make-up of the electronic states", "method": {"name": "r²SCAN+rVV10, with Löwdin's projections of the states", "program": "our DFT code", "known_error": "In our tests on 61 crystals, our DFT code and VASP agreed within 0.05 eV on a centre and 1 point on a share nine times in ten, but another choice of orbitals often changes a share by 10 to 60% of itself, and typically moves a centre by 0.1 eV, or by 0.3 for an early metal's d and 0.7 for a metal's p."}, "notes": ["Our DFT code projects the states on free atoms' orbitals, made orthogonal by Löwdin's method, and our own script averages over energy, so counts and shares are approximate.", "A shell's centre is the mean energy of the middle 80% of its filled states, over all its element's atoms, and its marks are the means around their 10% and 90% points. Its count includes its share of the bonds, so a formally empty shell has one too.", "Energies are from the valence-band top, and states are counted down to −12 eV, or −17 for K 3p, Hf 5d and Cl 3p. A shell may have gaps between its marks, so its centre is a mean and needn't be a level. Weight in a distant band can pull a mark far out, and the centre too.", "The shares of the highest filled and the lowest empty state are means over any states that are degenerate with them. Those within 0.3 eV can differ, since a flatter band nearby can outweigh that state.", "The rest of the states lies in shells that aren't named, such as most elements' outer s, or in no orbital, as between the atoms. Most metals' empty p shells aren't projected on, so their neighbours' counts and shares take in part of that weight.", "These states are calculated without spin–orbit coupling, which would split Hf 5d.", "The remaining notes are on the crystal's structure and ground state.", "r²SCAN+rVV10 puts Cu's and Ag's filled d levels too high, so such a compound's gap is typically 1 to 2 eV too narrow, and can close."], "values": {"filled_shells": {"K 3p": {"electrons_per_atom": 6.0, "centre_eV": -12.16, "lower_mark_eV": -12.2, "upper_mark_eV": -12.1}, "Ag 4d": {"electrons_per_atom": 9.9, "centre_eV": -1.33, "lower_mark_eV": -3.1, "upper_mark_eV": -0.1}, "Hf 5d": {"electrons_per_atom": 2.4, "centre_eV": null, "lower_mark_eV": null, "upper_mark_eV": -2.5}, "Cl 3p": {"electrons_per_atom": 5.5, "centre_eV": -2.58, "lower_mark_eV": -3.9, "upper_mark_eV": -1.1}}, "shares_within_0.3_eV_of_the_valence_band_top_percent": {"Ag 4d": 54, "Cl 3p": 44, "Hf 5d": 1, "the rest": 1}, "shares_within_0.3_eV_of_the_conduction_band_bottom_percent": {"Hf 5d": 72, "Cl 3p": 13, "the rest": 14}, "shares_of_the_highest_filled_state_percent": {"Ag 4d": 53, "Cl 3p": 46, "Hf 5d": 1, "the rest": 1}, "shares_of_the_lowest_empty_state_percent": {"Hf 5d": 68, "Cl 3p": 10, "the rest": 22}}, "structure": {"cell": {"a": 6.834, "c": 12.708}, "sites": [["K", "2b", 0, 0, 0], ["Ag", "2c", "1/3", "2/3", 0.25], ["Hf", "2d", "2/3", "1/3", 0.25], ["Cl", "12i", 0.0316, 0.3847, 0.6373]], "relaxed_in": "r²SCAN+rVV10", "starting_structure": "a calculated one from the Alexandria database"}, "ground_state": {"method": "r²SCAN+rVV10", "program": "our DFT code", "energy_above_hull_meV_per_atom": 31, "magnetic_order": "none"}, "notes_on_the_results": {"notes": ["Part of Hf 5d lies far down, among the s bands, which pull its lower mark down to −14.7 eV, and can pull its centre too, which comes out at −4.68 eV, so neither is given as a value.", "The highest energy at which K 3p holds most of the states is −12.13 eV, and the next band begins 7.60 eV above that."]}, "run_times": {"this_property": ["Our DFT code, r²SCAN+rVV10 single point with density of states (18 atoms, 75 k-points, 500-point k-mesh for the density of states): 36 s on 16 vCPUs (Intel Xeon)."]}}